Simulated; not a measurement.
{"formula": "Y2Mo4O15", "space_group": "P2_1/c", "property": "relaxed structure and ground state", "method": {"name": "r²SCAN", "program": "VASP 6.6.1", "in_general": "The crystal is relaxed with density functional theory in VASP, a plane-wave PAW code, using r²SCAN, a meta-GGA functional, with spin. DFT starts from a learned potential's guess (PET-MAD or PET-OMat) where that lies near the starting structure, and from the starting structure too where the guess goes far. A few collinear magnetic orders are tried wherever a moment survives, and the relaxation keeps the starting symmetry unless such an order lowers it. All this is at 0 K, for perfectly ordered crystals, without zero-point energy, spin–orbit coupling, a Hubbard U or long-range dispersion forces. VASP gives the energies, forces and stresses, and our own optimiser moves the atoms and the cell, with the stress corrected for the finite cutoff."}, "values": {"volume_Å3_per_atom": 15.93, "density_g_per_cm3": 3.98, "formation_energy_eV_per_atom": -2.615, "cohesive_energy_eV_per_atom": 6.08, "band_gap_eV": 3.74, "least_direct_gap_eV": 3.8, "magnetic_order": "none"}, "structure": {"cell": {"a": 6.818, "b": 9.606, "c": 10.592, "beta": 105.28}, "sites": [["Y", "4e", 0.2893, 0.023, 0.7247], ["Mo", "4e", 0.1195, 0.0963, 0.155], ["Mo", "4e", 0.4197, 0.7434, 0.9894], ["O", "2a", 0, 0, 0], ["O", "4e", 0.0524, 0.0293, 0.2914], ["O", "4e", 0.111, 0.2225, 0.6457], ["O", "4e", 0.2552, 0.6354, 0.3843], ["O", "4e", 0.2816, 0.6532, 0.0825], ["O", "4e", 0.3767, 0.0566, 0.1809], ["O", "4e", 0.3796, 0.1679, 0.9009], ["O", "4e", 0.4795, 0.1263, 0.6039]], "relaxed_in": "r²SCAN", "starting_structure": "a measured one from the Crystallography Open Database", "before_relaxation": {"space_group": "P2_1/c", "cell": {"a": 6.819, "b": 9.591, "c": 10.53, "beta": 105.59}, "sites": [["Y", "4e", 0.2874, 0.023, 0.7232], ["Mo", "4e", 0.1211, 0.0951, 0.1561], ["Mo", "4e", 0.4183, 0.7432, 0.9887], ["O", "2a", 0, 0, 0], ["O", "4e", 0.0547, 0.028, 0.2933], ["O", "4e", 0.1112, 0.2242, 0.6464], ["O", "4e", 0.2545, 0.6345, 0.3824], ["O", "4e", 0.2776, 0.6528, 0.0796], ["O", "4e", 0.3781, 0.0569, 0.1832], ["O", "4e", 0.3824, 0.1682, 0.8995], ["O", "4e", 0.4782, 0.127, 0.6028]]}}, "measured": ["Measured at an unlisted temperature: a = 6.819 Å, b = 9.591 Å, c = 10.530 Å and β = 105.59° (Laufer et al., New Journal of Chemistry, 2013; COD 7054112). The relaxed volume is 0.9% larger. In the measured cell, the relaxed fractional coordinates put every atom within 0.04 Å of its measured place."], "notes_on_the_results": {"notes": ["Relaxed Y₂Mo₄O₁₅: space group P2_1/c, 42 atoms in the primitive cell, 15.93 Å³ per atom, 3.98 g/cm³", "Neighbours: Y has 7 O at 2.26 to 2.36 Å. Mo1 has 5 O (4 at 1.74 to 1.87 and 1 at 2.51 Å) [MoO₄ tetrahedron, angles 103 to 116°]. Mo2 has 4 O (1 at 1.75, 2 at 1.76 and 1 at 1.79 Å) [MoO₄ tetrahedron]. O1 has 2 Mo at 1.87 Å (180° apart). O2, O3, O5, O6, O7 and O8 have 1 Mo at 1.74 to 1.76 Å and 1 Y at 2.26 to 2.36 Å. O4 has 2 Mo at 1.79 and 2.51 Å and 1 Y at 2.33 Å. The shortest Y–Mo distance is 3.55 Å and Mo–Mo 3.75 Å.", "Formation energy: −2.615 eV per atom, from hcp Y (space group P6_3/mmc, ferromagnetic in r²SCAN, unlike the real metal; the moments lower it by about 40 meV per atom), bcc Mo (space group Im-3m) and O₂ molecules.", "Magnetism: no moments survive from a start with parallel spins.", "Band gap (r²SCAN): 3.74 eV, indirect, from the zone-boundary point k = (0.5, 0, 0) to Γ. The least direct gap is 3.80 eV, at the zone-boundary point k = (0.5, 0, 0). Here k is in the reciprocal axes of the conventional cell."]}, "run_times": {"this_calculation": ["The learned potential PET-MAD, first guess at the structure, which DFT may not use (42 atoms): 17 s on 4 vCPUs (AMD EPYC).", "VASP, r²SCAN single point, 2 runs (42 atoms): 7.4 min (12 k-points, spin-polarised, light settings) and 14 min (36 k-points) on 16 vCPUs.", "The learned potential PET-OMat, finite-difference Hessian to precondition DFT's relaxation (42 atoms): 16 s on 4 vCPUs (Intel Xeon).", "VASP, r²SCAN relaxation (42 atoms, 12 k-points, 3 steps): 19 min on 16 vCPUs (AMD EPYC).", "VASP, r²SCAN single point with band energies (42 atoms, 20 k-points, bands at 56 k-points): 39 min on 16 vCPUs (AMD EPYC).", "Together these used 21 vCPU-hours."]}}